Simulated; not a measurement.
{"formula": "Ti5Au2Si2", "space_group": "Cmce", "property": "plasma frequency and Fermi velocity", "method": {"name": "r²SCAN", "program": "The DFT code and BoltzTraP2 26.3.1", "known_error": "In our tests on 28 metals, its plasma frequencies missed the measured ones by 13% in the median and were mostly too high, most of all in the magnets Fe and FeSn, at 1.7 and 2.6 times the measured."}, "notes": ["BoltzTraP2 interpolated the bands from 5900 irreducible k-points. The sums over the Fermi surface are at 300 K, without spin–orbit coupling. The plasma frequency is Drude's, unscreened. All electrons are taken to have one mean free path λ, which isn't calculated. Correlations that make electrons heavier are left out."], "structure": {"cell": {"a": 13.925, "b": 6.487, "c": 6.549}, "sites": [["Ti", "4a", 0, 0, 0], ["Ti", "16g", 0.1245, 0.1794, 0.3309], ["Au", "8d", 0.2172, 0, 0], ["Si", "8f", 0, 0.1262, 0.6285]], "relaxed_in": "r²SCAN", "starting_structure": "a calculated one from the Alexandria database"}, "values": {"plasma_frequency_eV": 1.84, "rms_fermi_velocity_1e5_m_per_s": 1.73, "resistivity_times_mean_free_path_1e-16_ohm_m2": 27.5, "lowest_plasma_frequency_eV": 1.24, "highest_plasma_frequency_eV": 2.22, "resistivity_times_mean_free_path_along_best_axis_1e-16_ohm_m2": 20.7, "resistivity_times_mean_free_path_along_worst_axis_1e-16_ohm_m2": 49.2}, "ground_state": {"method": "r²SCAN", "program": "dft", "energy_above_hull_meV_per_atom": 87, "magnetic_order": "none"}, "notes_on_the_results": {"notes": ["The plasma frequency is 2.22 eV along b, 1.91 along c and 1.24 along a, with a root mean square of 1.84. On their own k-mesh, these sums have 0.71 states per eV and atom at the Fermi level.", "The resistivity times λ is 20.7 × 10⁻¹⁶ Ω m² along b, 24.8 along c and 49.2 along a, with a harmonic mean of 27.5."]}, "run_times": {"this_property": ["r²SCAN single point with band energies, 16 runs (18 atoms, 144 k-points): from 18 s (bands at 320 k-points) to 2.2 min (bands at 1,180 k-points) on 16 vCPUs, summing to 14 min.", "BoltzTraP2, band interpolation and Boltzmann transport, 5 runs (18 atoms, 11 bands): from 4 s (60 irreducible k-points) to 37 s (2,100 irreducible k-points) on 4 vCPUs (AMD EPYC), summing to 56 s.", "BoltzTraP2, band interpolation and Boltzmann transport (18 atoms, 11 bands, 5,900 irreducible k-points): 1.9 min on 32 vCPUs (AMD EPYC).", "Together these used 4.7 vCPU-hours."]}}